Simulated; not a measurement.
{"material": "amorphous SiO₂/largely crystalline HfO₂ with an oxide layer of 75% Ge and 25% Ba", "family": "dipole layers between amorphous silica and largely crystalline hafnia", "design": {"dopant": "Ba", "codopant": "Ge", "share": 75}, "added_cations_1e14_per_cm2": {"Ba": 1.81, "Ge": 5.44}, "method": "Learned potentials made this structure. NEP89 quenched the two films, and PET-MAD relaxed them, and then, with every mass set to 25 u, melted the middle of the stack at 5000 K, held it at 3200 K for 4.5 ps, cooled it to 1400 K in 9 ps and then to 100 K, and relaxed it. r²SCAN at 500 eV (PAW, Γ point, dipole correction) then relaxed it for up to 12 steps, towards 0.12 eV/Å. Atoms tagged 0 stayed where the potentials put them, and those tagged 2 moved as one body. The undoped stacks' and crystalline oxides' values were calculated beforehand in the DFT code, with the same PAW files. A threshold shift is the vacuum step of a blank, which is the same stack with a layer of HfO₂, less this stack's.", "check_against_measurements": "This method missed its check: for six elements, differences between mean shifts were 0.32 V off, where 0.25 was allowed and predicting no change gives 0.44. That supports a large change's direction, and not its size. The other quantities are unchecked. No measured shift was compared for Ba. No measured shift was compared for Ge.", "limits": "There is no silicon channel, gate metal or fixed charge, and the layer was put at the interface by hand. The potentials have no explicit long-range electrostatics. PET-MAD's energies favour large dipoles more than r²SCAN's do, so it probably exaggerates differences between layers. The slab's free faces can set its gap. The melt's height is fixed by an assumed volume for each oxide, which the added thickness mostly repeats.", "note": "This is one small glass. Its step scatters from glass to glass by 0.6 to 1.2 V, depending on the layer, so only the mean of many is a prediction. A state's shares are as the DFT code divides it among the atoms, and another division would give other shares.", "zero_of_the_shifts": "The blank only adds HfO₂ to HfO₂, which should shift nothing, yet its vacuum step lies 0.26 ± 0.05 V from that of the stack with no layer, for an unknown cause. So the zero of these shifts is unsure by about that much, and those from the blank were mostly more negative than the measured ones.", "threshold_shift_of_all_cells_V": {"mean": -0.513, "standard_error": 0.077, "cells": 126, "mean_from_the_stack_with_no_layer": -0.243}, "r2SCAN": {"vacuum_step_hafnia_less_silica_eV": 0.482, "slab_gap_eV": 3.38, "highest_filled_state_shares": {"Si": 0.0, "O": 0.95, "Hf": 0.05, "Ge": 0.0, "Ba": 0.0}, "lowest_empty_state_shares": {"Si": 0.15, "O": 0.64, "Hf": 0.02, "Ge": 0.18, "Ba": 0.02}, "threshold_shift_V": -2.314, "largest_force_left_eV_per_angstrom": 0.105, "dopants": {"Ba": {"effective_coordination_number": 6.59, "oxygen_bond_angstrom": 2.739, "share_of_its_oxygens_on_Si": 0.62, "share_of_its_oxygens_on_Hf": 0.38}, "Ge": {"effective_coordination_number": 4.29, "oxygen_bond_angstrom": 1.783, "share_of_its_oxygens_on_Si": 0.35, "share_of_its_oxygens_on_Hf": 0.48}}, "Si_O_Si_bridges": 43, "oxygens_on_one_Si": 10, "O_O_bonds": 0}, "structure_from_the_learned_potentials": {"cell_angstrom": [10.5, 10.5, 29.0], "elements": "Si O O O O Si O Si O O O O O O O O Si O O O O Si Si O Si Si Si Si O O O O O O O O O Si O O O Si Si O O O Si O Si Si Si Si O O Si O O O O O O O Si Si O O Si Si O Si O O Hf O O O Hf O O Hf O Hf Hf Hf O O O Hf Hf Hf O O O O O O O O O O O Hf O Hf Hf O O O Hf Hf O Hf O Hf O O O O O Hf Hf O O O O O Hf O O O O Hf Hf O Hf O O O O O O O Hf Hf O Ge Ge O Ge O O Ge O O Ba O Ge O Ba O O Ge O O O O", "tags": "1111100110011010000000000111011101111111110010011001101101101011000000012121111111212112121212121221222211211111112122222122211122122111222212221111111111111111111111", "positions_angstrom": [[3.378, 6.079, 12.172], [2.427, 1.443, 12.068], [7.029, 2.121, 13.129], [2.529, 7.399, 11.827], [4.204, 0.303, 10.243], [8.188, 0.898, 6.726], [1.486, 5.811, 5.077], [2.794, 0.262, 10.996], [0.372, 8.792, 11.834], [5.612, 6.841, 7.074], [10.018, 4.666, 8.336], [4.682, 6.016, 11.17], [8.042, 0.486, 15.071], [2.063, 1.444, 7.697], [8.728, 9.26, 10.374], [3.98, 1.221, 5.748], [5.26, 0.381, 6.319], [0.76, 6.857, 7.392], [5.217, 0.581, 7.92], [10.128, 4.132, 5.83], [8.543, 2.496, 7.053], [6.962, 6.324, 7.872], [1.515, 7.2, 5.986], [6.756, 0.891, 5.914], [4.861, 9.972, 9.028], [0.939, 4.824, 11.142], [9.893, 2.053, 10.745], [7.482, 3.192, 12.009], [9.312, 0.175, 5.752], [3.52, 4.282, 15.526], [8.627, 9.204, 13.063], [8.804, 6.695, 13.669], [3.102, 7.544, 6.2], [9.9, 0.742, 11.743], [4.063, 0.915, 14.184], [3.154, 9.712, 12.267], [6.252, 9.407, 9.692], [8.736, 5.785, 12.358], [1.685, 10.447, 9.895], [10.297, 1.568, 9.244], [6.414, 5.569, 9.197], [2.772, 0.501, 13.405], [1.259, 4.335, 5.79], [4.125, 8.691, 8.335], [1.45, 5.485, 9.734], [7.865, 5.227, 7.007], [2.407, 1.551, 6.067], [9.78, 8.353, 15.466], [8.607, 8.129, 14.375], [0.943, 5.465, 8.213], [9.067, 4.085, 7.085], [7.751, 9.171, 9.065], [6.239, 3.946, 11.306], [0.387, 9.993, 7.616], [9.528, 9.644, 11.745], [7.443, 6.29, 11.467], [1.448, 0.438, 5.371], [8.347, 2.535, 10.797], [8.403, 4.264, 12.796], [7.754, 7.709, 8.305], [0.39, 3.279, 11.11], [8.077, 10.421, 8.071], [6.163, 5.489, 10.789], [5.852, 8.247, 16.112], [0.643, 8.482, 5.434], [5.111, 9.277, 5.995], [0.287, 9.986, 5.993], [4.492, 8.036, 6.878], [2.027, 2.975, 5.333], [0.948, 0.635, 8.617], [1.867, 4.512, 7.294], [4.005, 6.238, 13.647], [8.469, 9.727, 22.384], [1.568, 10.102, 14.026], [4.588, 9.72, 23.871], [3.575, 2.77, 20.3], [10.318, 0.841, 19.79], [8.741, 2.763, 20.234], [0.001, 5.406, 15.677], [2.208, 6.261, 18.584], [6.349, 0.932, 18.158], [4.701, 8.053, 19.846], [0.634, 0.966, 23.482], [4.469, 1.051, 16.362], [7.354, 0.978, 22.101], [8.68, 6.118, 20.065], [6.267, 8.234, 17.706], [5.885, 0.973, 23.495], [7.404, 6.344, 18.47], [3.226, 6.211, 22.39], [3.424, 9.912, 20.33], [1.779, 9.713, 23.909], [6.58, 4.431, 18.472], [4.588, 6.215, 23.872], [3.072, 8.166, 18.543], [1.78, 6.211, 23.909], [6.103, 2.623, 20.126], [7.033, 6.227, 23.923], [1.783, 2.712, 23.908], [3.813, 5.052, 18.157], [4.638, 4.471, 21.907], [0.636, 7.964, 23.486], [4.634, 0.968, 21.91], [0.635, 4.464, 23.485], [2.81, 3.472, 17.192], [1.383, 7.359, 14.273], [4.591, 2.723, 23.864], [0.759, 2.558, 20.002], [7.487, 2.633, 18.677], [10.054, 7.818, 19.735], [9.149, 3.98, 17.995], [4.734, 1.136, 19.679], [2.365, 6.576, 16.378], [10.334, 4.239, 19.74], [9.881, 0.978, 21.898], [5.06, 6.857, 15.969], [9.885, 7.972, 21.902], [4.638, 7.963, 21.912], [9.838, 9.727, 23.856], [5.885, 4.473, 23.497], [8.471, 6.227, 22.39], [3.439, 6.267, 20.304], [7.356, 7.975, 22.105], [7.034, 2.724, 23.917], [7.031, 9.725, 23.914], [8.79, 9.732, 20.287], [4.886, 4.371, 19.747], [5.876, 6.457, 19.764], [2.107, 0.963, 22.094], [9.84, 6.222, 23.863], [8.599, 8.092, 18.366], [8.469, 2.728, 22.386], [3.224, 9.714, 22.392], [0.856, 9.378, 19.931], [7.499, 9.804, 18.71], [4.374, 2.516, 17.961], [9.883, 4.475, 21.901], [2.112, 7.962, 22.1], [7.356, 4.48, 22.106], [2.108, 4.463, 22.095], [2.581, 1.773, 16.148], [9.842, 2.723, 23.858], [5.887, 7.971, 23.499], [3.224, 2.715, 22.387], [3.823, 0.058, 18.054], [0.606, 7.075, 15.924], [7.433, 2.072, 14.935], [2.305, 4.843, 12.037], [3.689, 5.975, 15.35], [1.279, 4.424, 18.156], [7.879, 5.912, 16.533], [9.058, 4.677, 16.34], [5.982, 9.65, 19.997], [0.554, 7.423, 17.724], [6.052, 10.048, 13.167], [8.752, 3.17, 15.446], [1.658, 8.453, 12.961], [5.11, 9.619, 15.731], [10.475, 0.643, 15.964], [10.187, 5.754, 11.637], [0.736, 6.157, 20.004], [2.342, 9.806, 18.855], [5.973, 2.336, 15.783], [7.108, 8.248, 14.996], [1.192, 0.497, 18.216], [8.897, 0.906, 18.299]]}, "structure_after_r2SCAN": {"cell_angstrom": [10.5, 10.5, 29.0], "elements": "Si O O O O Si O Si O O O O O O O O Si O O O O Si Si O Si Si Si Si O O O O O O O O O Si O O O Si Si O O O Si O Si Si Si Si O O Si O O O O O O O Si Si O O Si Si O Si O O Hf O O O Hf O O Hf O Hf Hf Hf O O O Hf Hf Hf O O O O O O O O O O O Hf O Hf Hf O O O Hf Hf O Hf O Hf O O O O O Hf Hf O O O O O Hf O O O O Hf Hf O Hf O O O O O O O Hf Hf O Ge Ge O Ge O O Ge O O Ba O Ge O Ba O O Ge O O O O", "tags": "1111100110011010000000000111011101111111110010011001101101101011000000012121111111212112121212121221222211211111112122222122211122122111222212221111111111111111111111", "positions_angstrom": [[3.33, 6.043, 12.107], [2.382, 1.384, 12.101], [6.999, 2.023, 12.986], [2.537, 7.393, 11.741], [4.182, 0.333, 10.201], [8.188, 0.898, 6.726], [1.486, 5.811, 5.077], [2.793, 0.247, 11.0], [0.45, 8.884, 11.761], [5.612, 6.841, 7.074], [10.018, 4.666, 8.336], [4.607, 5.948, 11.072], [8.013, 0.364, 14.883], [2.063, 1.444, 7.697], [8.758, 9.236, 10.331], [3.98, 1.221, 5.748], [5.26, 0.381, 6.319], [0.76, 6.857, 7.392], [5.217, 0.581, 7.92], [10.128, 4.132, 5.83], [8.543, 2.496, 7.053], [6.962, 6.324, 7.872], [1.515, 7.2, 5.986], [6.756, 0.891, 5.914], [4.861, 9.972, 9.028], [0.881, 4.809, 11.115], [9.848, 2.046, 10.701], [7.42, 3.126, 11.9], [9.312, 0.175, 5.752], [3.444, 4.145, 15.345], [8.666, 9.108, 12.981], [8.768, 6.614, 13.597], [3.102, 7.544, 6.2], [9.83, 0.749, 11.708], [4.219, 0.861, 14.045], [3.218, 9.686, 12.209], [6.254, 9.408, 9.688], [8.664, 5.731, 12.284], [1.69, 10.455, 9.88], [10.285, 1.564, 9.206], [6.392, 5.536, 9.154], [2.85, 0.439, 13.409], [1.259, 4.335, 5.79], [4.125, 8.691, 8.335], [1.449, 5.473, 9.724], [7.865, 5.227, 7.007], [2.407, 1.551, 6.067], [9.783, 8.276, 15.376], [8.609, 8.051, 14.302], [0.943, 5.465, 8.213], [9.067, 4.085, 7.085], [7.754, 9.169, 9.061], [6.165, 3.878, 11.216], [0.387, 9.993, 7.616], [9.55, 9.63, 11.705], [7.35, 6.244, 11.427], [1.448, 0.438, 5.371], [8.304, 2.527, 10.664], [8.339, 4.202, 12.681], [7.754, 7.709, 8.305], [0.349, 3.261, 11.076], [8.077, 10.421, 8.071], [6.093, 5.427, 10.737], [5.818, 8.106, 15.961], [0.643, 8.482, 5.434], [5.111, 9.277, 5.995], [0.287, 9.986, 5.993], [4.492, 8.036, 6.878], [2.027, 2.975, 5.333], [0.948, 0.635, 8.617], [1.867, 4.512, 7.294], [3.984, 6.2, 13.56], [8.436, 9.596, 22.19], [1.711, 9.954, 14.05], [4.555, 9.59, 23.676], [3.538, 2.647, 20.087], [10.266, 0.739, 19.611], [8.702, 2.618, 20.019], [-0.007, 5.28, 15.495], [2.176, 6.11, 18.412], [6.292, 0.774, 17.939], [4.67, 7.932, 19.658], [0.601, 0.835, 23.287], [4.523, 0.914, 16.226], [7.321, 0.848, 21.906], [8.66, 5.958, 19.855], [6.224, 8.127, 17.543], [5.853, 0.842, 23.3], [7.374, 6.199, 18.285], [3.193, 6.081, 22.196], [3.38, 9.793, 20.138], [1.746, 9.583, 23.714], [6.536, 4.301, 18.29], [4.555, 6.084, 23.677], [3.02, 8.024, 18.378], [1.748, 6.08, 23.714], [6.067, 2.475, 19.917], [7.0, 6.096, 23.728], [1.75, 2.581, 23.713], [3.765, 4.889, 17.944], [4.605, 4.34, 21.712], [0.603, 7.833, 23.291], [4.601, 0.838, 21.715], [0.602, 4.333, 23.29], [2.764, 3.299, 17.018], [1.246, 7.209, 14.08], [4.558, 2.592, 23.669], [0.719, 2.444, 19.844], [7.43, 2.495, 18.464], [10.025, 7.679, 19.551], [9.114, 3.826, 17.788], [4.697, 0.997, 19.502], [2.366, 6.517, 16.206], [10.292, 4.114, 19.563], [9.848, 0.847, 21.703], [5.102, 6.67, 15.843], [9.853, 7.841, 21.707], [4.606, 7.832, 21.718], [9.806, 9.596, 23.661], [5.852, 4.343, 23.302], [8.438, 6.096, 22.195], [3.427, 6.111, 20.096], [7.323, 7.844, 21.91], [7.001, 2.594, 23.722], [6.998, 9.594, 23.719], [8.762, 9.617, 20.095], [4.847, 4.245, 19.561], [5.852, 6.349, 19.563], [2.074, 0.833, 21.899], [9.807, 6.091, 23.668], [8.556, 7.955, 18.197], [8.436, 2.597, 22.191], [3.191, 9.584, 22.197], [0.811, 9.25, 19.704], [7.47, 9.67, 18.537], [4.34, 2.364, 17.764], [9.85, 4.344, 21.706], [2.079, 7.831, 21.906], [7.323, 4.35, 21.911], [2.075, 4.332, 21.9], [2.602, 1.611, 15.9], [9.809, 2.592, 23.663], [5.854, 7.84, 23.304], [3.191, 2.584, 22.192], [3.795, -0.097, 17.86], [0.586, 6.945, 15.778], [7.446, 1.966, 14.783], [2.224, 4.833, 12.026], [3.693, 5.832, 15.25], [1.237, 4.275, 17.958], [7.872, 5.778, 16.341], [9.054, 4.545, 16.151], [5.947, 9.528, 19.816], [0.51, 7.253, 17.567], [6.079, 9.909, 13.037], [8.804, 3.05, 15.207], [1.671, 8.405, 12.917], [5.04, 9.443, 15.535], [10.464, 0.58, 15.839], [10.096, 5.732, 11.519], [0.715, 6.023, 19.834], [2.308, 9.679, 18.67], [6.046, 2.27, 15.712], [7.101, 8.163, 14.885], [1.199, 0.439, 18.07], [8.861, 0.769, 18.089]]}, "run_times": ["melt and quench of 2 cells with the learned potential PET-MAD, 64 runs (166 atoms): 2,185 to 6,612 s each on 4 vCPUs (AMD EPYC, Intel Xeon).", "r²SCAN relaxation, 128 runs (166 atoms): 106 to 1,053 s each on 16 vCPUs (AMD EPYC, Intel Xeon).", "HSE06 single point, 4 runs (166 atoms): 388 to 528 s each on 16 vCPUs (AMD EPYC)."]}